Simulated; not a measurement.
{"film": "amorphous In–Ga oxide (In:Ga = 3:1)", "defect": "an oxygen vacancy", "method": "Plane-wave PAW DFT in VASP 6.6.1, with the potentials In_d, Ga_d_GW, Zn, O and H, at 450 eV, in a periodic amorphous cell of about 72 metal atoms, made self-consistent at the one k-point (¼, ¼, ¼). Each run begins with a rough one in PBEsol, which in a charged cell gives a BRMIX warning, as it starts from neutral atoms. Every run is a single point at a structure that r²SCAN relaxed in our DFT code, in a cell that a learned potential had quenched. A defect's structure is a minimum from a search about one site. It needn't be the lowest there, nor its charge the stable one. The cell has one defect for about 100 O, and a uniform background cancels any charge. Its O are matched to the perfect film's by the least movement, which also names any vacant site, and a distance from the defect is from the nearest of that site and its H. r²SCAN and LAK are meta-GGAs, and HSE06 is a screened hybrid. A shift is a core electron's binding energy, as XPS sees it, less its element's mean in the perfect cell. An initial-state shift has no hole, and is that of the depth of r²SCAN's 1s level, for the metals too. A shift with the hole comes from the cost in total energy of taking an electron from one atom's O 1s, In 3d, Ga 2p or Zn 2p shell and out of the cell, while the valence electrons relax, without spin, and the atoms and the other core electrons are held. That cost less the 1s level's depth is set against its mean over eight O, or two atoms of that metal, drawn at random from the perfect cell, and the difference is added to the initial-state shift. A defect's cell is aligned with the perfect one on the levels of the half of the atoms that lie furthest from the defect. The atoms described are any hydroxyl's O, the nearest metal to any H on metal and, where electrons are trapped, the nearby metal or pair of metals whose spheres gain most s electrons in r²SCAN. Beside an H, those must also match the metals that hold the electrons in our DFT code. If that leaves no O or no metal, the most changed one is added, which is that within 4 Å whose 1s level the defect moves most, up or down. In, Ga and Zn count as bonded to O within 2.65, 2.35 and 2.5 Å, and to H within 2.45, 2.2 and 2.25, and H to O within 1.3.", "film's_making": "The film is modelled by 8 cubic, periodic and stoichiometric cells of 180 atoms, with no surface and no hydrogen of their own. A learned potential cooled each from a melt, at 10 K/ps from 1,900 to 700 K, at no pressure. r²SCAN relaxed the cells to zero pressure, though a cube keeps a shear stress of about 1 GPa, and aged them: it put a vacancy (neutral, and +2) or a proton at each O, or a hydride beside each metal atom, relaxed, undid that and relaxed again, and kept any form that was over 0.04 eV lower with no O–O or metal–metal bond. A wider search can still find lower ones. A sputtered or ALD film isn't made so, and its structure may differ.", "known_errors": "An initial-state shift can have the wrong sign beside a defect: in our first 450 or so defects, r²SCAN's hole added 0.4 to 1.0 eV at a hydroxyl, and took 0.3 to 1.0 eV from a metal with trapped electrons, 0.2 ± 0.1 from a hydride's metal and 0.1 ± 0.2 from an O beside a vacancy. Beside a charged defect that was alone, with no free carriers, the shifts would be roughly 0.2 eV higher for each positive charge and lower for each negative one, which can be 100% of them, and that isn't added. The few drawn atoms leave the zero of the shifts with a hole unsure by about 0.04 eV, or 8% of a shift of 0.5 eV. In five defects' cells, a cutoff of 600 eV or four k-points moved r²SCAN's shifts by at most 0.01 eV, or 2% of their mean size. Between gases, such shifts were within about 5% of those of PySCF with all electrons, though each metal had only two or three gases. No larger cell was tried, and no second code has repeated a film.", "lab_check": "Against hydroxyls' measured O 1s shifts in eight crystalline hydroxides and oxyhydroxides, r²SCAN's were 14% (0.16 eV) off on average, mostly too small, which passes our bar of 25%. LAK's and HSE06's were 12% off. In amorphous InGaZnO₄, ZnGa₂O₄ and ZnAl₂O₄, seven separations of O 1s from a metal's line, less the same in that metal's own oxide, were 92% (0.23 eV) off in r²SCAN, which misses that bar, though the sources themselves scatter by 0.1 to 0.3 eV. The shifts of metal–metal bonds in GaSe and InSe had the right sign and were 33% too small, but are too few for a test. No shift at a vacancy or a hydride was checked.", "series": "XPS shifts: oxygen vacancies in amorphous In–Ga oxide (In:Ga = 3:1)", "cell": {"name": "cell 1, site 102", "atoms_with_no_defect": "In54 Ga18 O108", "side_Å": 13.27, "film's_density_g/cm³": 6.51}, "charge": "+2", "metals_about_the_vacant_site_in_the_perfect_film": "In2Ga2", "atoms_within_4_Å_of_the_defect_or_described_below,_by_their_numbers_in_this_cell,_xyz_in_Å": "the vacant site: 0.00 0.00 0.00; O 111: -0.61 -0.68 1.85; In 53: -2.08 0.43 0.58; Ga 61: -0.65 -1.51 -1.74; In 32: 0.45 1.86 -1.62; Ga 57: 1.20 -1.01 2.05; O 118: -0.19 0.08 -2.57; O 81: 1.48 2.14 0.27; O 73: -1.36 2.17 -0.58; O 92: -2.33 -1.03 -0.99; O 123: -0.11 -2.76 -0.55; O 158: 2.64 -0.45 1.06; O 164: 2.15 -1.85 -1.58; Ga 56: 3.12 1.32 0.59; O 168: -2.05 1.80 2.17; In 50: -0.89 3.38 1.19; O 156: 1.64 -2.86 1.82; In 20: -0.56 1.11 3.57; O 169: 1.28 0.01 3.59; O 101: -3.28 -1.07 1.71; In 48: 3.24 -2.29 0.18", "about_this_form": ["The film doesn't go back once this defect is undone, so its changes include a lasting rearrangement."], "atoms": [{"line": "O 1s of atom 156", "is": "the most changed O within 4 Å", "neighbours_(and_how_many_O_each_metal_has)": "Ga at 1.91 Å (4 O), In at 2.18 Å (5 O), In at 2.29 Å (6 O), In at 2.36 Å (6 O)", "from_the_defect_Å": 3.76, "in_the_perfect_film": "In at 2.09 Å (6 O), In at 2.12 Å (6 O), In at 2.18 Å (6 O), In at 2.31 Å (5 O)", "moved_from_there_Å": 1.04, "initial-state_shift_in_r²SCAN_eV": 0.7, "of_which_the_change_from_the_perfect_film_eV": 0.93, "shift_with_the_hole_eV": {"r²SCAN": 0.59, "LAK": 0.62, "HSE06": 0.59}}, {"line": "In 3d of atom 48", "is": "the most changed metal within 4 Å", "neighbours": "O at 2.12, 2.12, 2.14, 2.16, 2.29 and 2.36 Å; nearest metal Ga at 3.05 Å", "from_the_defect_Å": 3.98, "in_the_perfect_film": "O at 2.12, 2.14, 2.17, 2.18, 2.18 and 2.23 Å; nearest metal In at 3.11 Å", "moved_from_there_Å": 0.2, "initial-state_shift_in_r²SCAN_eV": -0.1, "of_which_the_change_from_the_perfect_film_eV": 0.44, "shift_with_the_hole_eV": {"r²SCAN": -0.08, "LAK": -0.06, "HSE06": -0.1}}], "other_atoms_within_4_Å": {"columns": "the atom (and its neighbours), its distance from the defect in Å, its initial-state shift in r²SCAN, and the change in that from the perfect film, in eV", "rows": ["O 111 (In3Ga, was In2Ga) 2.06 0.25 0.82", "In 53 (6 O) 2.21 0.11 0.26", "Ga 61 (4 O, was 5 O) 2.39 0.11 0.20", "In 32 (5 O, was 6 O) 2.51 -0.01 -0.05", "Ga 57 (4 O) 2.58 0.10 0.36", "O 118 (In2Ga) 2.58 0.23 0.40", "O 81 (In2Ga) 2.61 -0.22 -0.06", "O 73 (In4) 2.63 0.16 -0.02", "O 92 (In3Ga) 2.73 0.49 0.48", "O 123 (In2Ga, was In3Ga) 2.82 -0.57 -0.23", "O 158 (InGa2) 2.88 0.02 -0.16", "O 164 (In3) 3.25 -0.39 -0.32", "Ga 56 (5 O, was 4 O) 3.44 -0.10 -0.10", "O 168 (In4) 3.48 0.14 0.03", "In 50 (5 O) 3.69 -0.22 -0.13", "In 20 (6 O) 3.78 0.01 0.35", "O 169 (In2Ga) 3.81 0.17 0.33", "O 101 (In4) 3.85 0.04 0.03"]}, "initial-state_shifts_in_r²SCAN_of_the_cell's_107_O": {"mean_change_from_the_perfect_film_of_the_12_within_4_Å_eV": 0.19, "greatest_eV": {"here": 1.26, "at_the_same_sites_in_the_perfect_film": 1.23}, "number_over_+0.8_eV": {"here": 3, "at_the_same_sites_in_the_perfect_film": 3}}, "rough_addition_to_the_shifts_beside_the_defect_if_it_were_alone,_with_no_background_or_free_carriers,_as_a_point_charge_in_the_film's_calculated_static_permittivity_eV": 0.34, "mean_seconds_for_one_hole_on_16_vCPUs,_with_the_last_two_starting_from_r²SCAN's_orbitals": {"the start in PBEsol": 286, "r²SCAN": 424, "LAK": 600, "HSE06": 2596}, "run_times": ["r²SCAN ground state, with core levels and field gradients, in VASP, 2 runs (179 to 180 atoms): 640 to 1,002 s each on 16 vCPUs (Intel Xeon).", "single points with a core hole in r²SCAN, then LAK, then HSE06, in VASP, 2 runs (179 atoms): 3,480 to 4,337 s each on 16 vCPUs (AMD EPYC, Intel Xeon).", "LAK ground state, with core levels and field gradients, in VASP (179 atoms): 865 s on 16 vCPUs (Intel Xeon).", "HSE06 ground state, with core levels and field gradients, in VASP (179 atoms): 6,987 s on 16 vCPUs (AMD EPYC)."]}